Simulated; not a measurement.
{"film": "NiAl", "face": "NiAl(100)", "precursor": "Ni(Me-amd)2", "co_reactants": ["Al(CH3)3", "H2"], "abbreviations": {"HMe-amd": "N,N'-dimethylacetamidine, C4H10N2", "Me-amd": "N,N'-dimethylacetamidinate, C4H9N2"}, "about": "A calculated cycle of thermal atomic layer deposition (ALD), in growth on one face of the film itself, so it says nothing of nucleation on another material. Its values are calculated, and use a measurement only where they say so. The precursor and the process may never have been tried, and volatility wasn't calculated. * marks an adsorbed species, (g) a gas and (s) a solid. Formulas show which atoms are joined, and no multiple bonds.", "caveat": "In rev-vdW-DF2's tests of this slab with Cl, CO and an adatom, a finer k-mesh than the energies' moved an energy of adsorption by up to 0.02 eV (1.4%), a wider cell (where the site was the same) by 0.007 eV (0.4%), and more held layers by 0.03 eV (1.9%), where the percentages are of those energies' mean size.", "series": ["Thermal ALD on NiAl(100) with Al(CH3)3 and then H2, in which the metal's precursor changes", "Thermal ALD on NiAl(100) from Ni(Me-amd)2, in which the co-reactant changes", "Thermal ALD from Ni(Me-amd)2 and Al(CH3)3 and then H2, in which the film or its face changes"], "conditions": "Ni(Me-amd)2 at 10 Pa for 2 s, then Al(CH3)3 at 100 Pa for 10 s, then H2 at 100 Pa for 10 s, each followed by 5 s in vacuum. Single Al(CH3)3 units are in equilibrium with larger molecules, which are taken to land as such units with no barrier.", "method": {"slab": "The slab was cut from the crystal at rev-vdW-DF2's lattice (a = 2.881 Å), and is 8.6 Å thick, with its lowest 57% of atoms held and Al outermost. In rev-vdW-DF2 its surface energy is 26% above that of the lowest face that was tried, (110), at chemical potentials midway between those of the film's equilibria with its two neighbouring solids.", "dft": "Plane-wave PAW DFT in our DFT code. Each adsorbed fragment and each step was calculated alone on a slab about 11 to 14 Å wide. Learned potentials proposed poses and paths, and rev-vdW-DF2 gave the structures and the adsorbates' harmonic vibrations. r²SCAN+rVV10, optB88-vdW and RPBE are single points on those. optB88-vdW is close kin to rev-vdW-DF2, so their agreement shows little. RPBE has no dispersion, and can leave a molecule unbound on those structures, which acts as a false barrier to its landing, so its kinetics means little for bulky precursors.", "network": "The steps were listed by rule: the loss of each ligand, the scissions of small fragments, chosen transfers of H and of ligands, and the ways to volatile products. A step outside that list may be faster. A metal complex or silane that any of our cycles doses is taken only in the pose in which it lands, even where a step makes it on the face. Some have a form that is lower by 0.2 to about 2 eV, so such a step can be far too slow. A larger ligand breaks down only by the one or two routes that a rough search with the learned potential PET-MAD found easiest, and takes H in one order. That choice matters: for one Ru precursor, adding other cycles' carbon fragments cut the growth 7 to 600 times, and the precursor's own deposition thousands of times. The co-reactant by itself runs on all this cycle's steps, which depend on the precursor's ligands, so its own deposit, and whether growth counts as self-limited, can differ greatly between cycles on one face.", "rates": "Harmonic transition-state theory, on the adsorbates' own modes less a saddle's lowest, with those under 50 cm⁻¹ raised to that, and ideal gases with their full entropy. There's no tunnelling, and equivalent paths count once. Diffusion and a molecule's landing in its adsorbed state are assumed to have no barrier. An atom joins or leaves a solid, with no barrier, as a bare adatom. On a flat face a lone one usually lies well above the solid, so the last ligand may leave more easily at a real step or island. A metal atom can also do so with one of the face's O, as at a kink, and in a further run with one halogen. Either can give etching, which may or may not be real. Where DFT's layers of a compound film's own elements, or of Al or Zn, gather into islands, atoms also pass straight between those and the solids, which can speed etching as well as growth, though a step's values are a lone adatom's. Other atoms first have to leave theirs.", "simulation": "Our own mean-field rate equations, with 15 sites a nm² and nothing fitted to measurements, ran from the clean face for up to 100 cycles. Residues can go on building up for thousands, so even a growth that isn't marked as still changing may later fall, or stop. By-products never return, one with a metal, Si or B but no C or H leaves no faster than its vapour pressure in that functional allows (where it isn't also a reactant, and the calculated solids and 100 Pa of O2 can make it up; RPBE's is often many powers of ten above the others', and can give false etching), and the face keeps its structure. In a cycle, residues stay on top and block the face, and a solid that their chemical potentials favour is only noted. The precursor was also run by itself, on the steps that all its cycles on this face share, and once more with its metal's carbides, nitrides, oxides and phosphides free to grow and one atomic layer of the film within reach. Any carbon of its own can also become graphite, with no barrier, in a third such run, and in no other. In those three its own O, and its N except on a nitride, are crowded as its other fragments are. No other solid has a surface of its own, so the model can miss the growth of an oxide that ends a real window. The cycles ended sooner only where they repeated exactly, or were very slow to integrate. Any others are marked as still changing if their deposit varied by over 5% plus 0.005 atoms a nm² in the last 30, unless they swing. A swing's mean can depend on the time steps. The metal and each calculated compound of the film's two elements can grow, with no barrier to nucleation or to mixing, though a bare metal atom reaches a compound only through its pure solid, and one atomic layer of the earlier film can react in each cycle, or in the whole of a reactant's run by itself. Many windows rest on that depth. Bare foreign adatoms that are under 1e-20 a site name no solid, unless the face also holds islands of them, or bare carbon chains.", "crowding": "A fragment's binding weakens as in DFT's layers of it, or of one with the same two or more atoms other than H, and steeply beyond the densest, which a small cell can make too sharp for a large ligand. Any other, and NH3, is raised by the layer's spreading pressure times its van der Waals footprint, and if it's volatile by at most its binding. Any attraction in DFT's layers is left out, unless single atoms gather into islands. A gas with a calculated vapour pressure counts as volatile above 1e-4 Pa, a sharp switch that can itself start or stop the growth. Only this cycle's own layers lend their curves, so another cycle on this face may crowd the same fragment differently. A molecule that may lie on top of the layer takes almost no room, so one that evaporates slowly can pile up past a layer. A metal complex's saddle is raised as its reactants are, and any other by the mean of its two sides. There are no hydrogen bonds between unlike species, so NH3 and H2O are hindered too much. In 5678 of our rev-vdW-DF2 calculations of a fragment or a saddle in a layer of another, made after this rule was chosen, the mean rise was 0.52 eV, and 0.80 eV by this rule, whose mean error was 0.50 eV (77% of the rises' mean size). 40% of those layers were of O, CO, Cl or F, and 75% on pure metals. A full layer can jam, since a step's products need their whole size in it, which can give a false lack of growth. Growth can be very sensitive to those sizes: making one residue 7% smaller cut one cycle's a hundredfold, and giving fragments that differ only in H their own sizes, in place of one, moved some onsets by over 200 K, in several functionals alike. The model also assumes that H crowds only H, that bare metal atoms crowd only each other, that a co-reactant's own O, N, halogen, Si, B, Al or Zn species crowd only each other (but for O beside a halide or oxide precursor), and that all the rest crowd each other. In DFT's layers those groups do crowd each other. The assumption stands in for a real layer's defects and for reactions on top of it, so the groups' amounts can add up to more than a real face holds. One further run has a single group. Where a layer was calculated in two cells, and its lone fragment binds more strongly in the wider one than in the narrower, that gain is left out, as is any smaller repulsion."}, "checks_against_measurements": ["This model missed our pass mark against published processes (70% of each outcome right, and temperatures within 50 K, better than guessing their median and 75% in order). So did an earlier version, whose cases guided its changes. It ran at its own doses, on flat faces, and is fitted to no case, but wasn't built blind to any. Growth counted, self-limited or not, at any temperature that the paper tried, unless one foreign solid stayed favoured. The figures are rev-vdW-DF2's. Its new cases are too few for a pass. Of 6 processes that grew the metal, it grew it in 3, but all of those are just old cases with one more dose. In 6 that grew an oxide or a nitride, it grew no metal, but nothing else either. Many of the published ones are only upper bounds, and one is disputed. On the old cases, which are no test of the changes, it grew the metal in 19 of the 24 that did (RPBE in 4, and rev-vdW-DF2 in 2 if every adsorbate crowds every other), and wrongly in 3 of the 11 that didn't. It was off by 78 K (16%; +58 K) in 18 lowest reported temperatures of growth, against 47 K for guessing, and by 267 K (50%; +255 K) in 8 of decomposition, or 126 K (24%; +37 K) with graphite, against 86 K. Temperatures outside 50 to 650 °C count as those ends, and without graphite 9 of the 15 precursors didn't decompose below 650 °C. Most of the processes that grew the metal burn the ligands of Ru, Rh or Ir, and none confirms the model's growth from a chloride, or of a silicide or an aluminide.", "The model also missed our pass mark on published processes for Co, Cu, Ni, Pt, W and four nitrides, with no silicide or aluminide among them. They were listed beforehand, but the model was then changed after runs on closely related cycles, and a few weren't calculated. In rev-vdW-DF2 it grew the metal in 13 of 15 that did (7 if every adsorbate crowds every other, and 4 in RPBE), though two of those were only a Cu precursor's own decomposition. The count stayed at 13 until more of nitrogen's steps were added, which made it 14, but that came after these results had been seen, so the gain is no test. It grew the metal in just 2 of 12 more that had been set aside as poorer tests. It grew a conducting nitride in 2 of 10 that did, and only from 450 °C. Of 28 that gave an oxide, another nitride or nothing, it wrongly grew the conductor in 11 (4 with that crowding), and nothing in 14. With O₂ or O₃ as the only co-reactant, all 12 processes of Co, Cu, Ni and W really gave oxides, but it gave the metal in 7. It was off by a mean 122 K (23% of the absolute temperature; +89 K with its sign) in 11 lowest reported temperatures of growth, most of all on the nitrides, against 79 K for guessing their median. In 11 temperatures of decomposition, many only bounds and none on Cu or Ni, it was off by 264 K (51%; +264 K), or 135 K (26%; +84 K) with graphite, against 66 K. Those figures count as 650 °C the 2 that didn't grow below that, and the 7 that didn't decompose (1 with graphite).", "Against the tabulated enthalpies of 26 whole reactions of 12 precursors (halides, carbonyls and RuO₄), for each molecule of precursor, the mean absolute error was 1.57 eV (47% of the mean size) in rev-vdW-DF2, 1.59 (47%) in r²SCAN+rVV10, 1.94 (57%) in optB88-vdW and 1.76 (52%) in RPBE. Every one was too far uphill in every method, so the methods' spread doesn't show this error. VASP repeated three of them in all but RPBE, and was a further 0.05 to 0.36 eV uphill (2% to 13% of the error). In rev-vdW-DF2, 93 differences between them of over 0.3 eV (5.1 on average) were 15% off, and 95% had the right sign. So rev-vdW-DF2 missed our pass mark (0.5 eV and 15%). For 3 that burn two precursors' ligands, the mean absolute error was 5.53 eV (8.9% of the mean size) in rev-vdW-DF2, 4.46 (7.1%) in r²SCAN+rVV10, 5.67 (9.1%) in optB88-vdW and 4.88 (7.8%) in RPBE. So rev-vdW-DF2 missed our pass mark (the same).", "Against 15 barriers of small molecules on Ru, Rh, Ir and NiAl, derived from measurements (three are those of functionals that match molecular beams, one of them RPBE), the mean absolute error was 0.41 eV (46% of the mean size) in rev-vdW-DF2, 0.50 (55%) in r²SCAN+rVV10, 0.35 (39%) in optB88-vdW and 0.16 (18%) in RPBE. On average rev-vdW-DF2 put the 7 from the gas 0.56 eV (77%) too low, the 5 splittings on the surface 0.29 eV (31%) too low and the 3 recombinations 0.28 eV (22%) too high. In rev-vdW-DF2, 29 differences between them of over 0.2 eV (0.87 on average) were 58% off, and 86% had the right sign. So rev-vdW-DF2 missed our pass mark (0.2 eV and 25%, with differences under 50% off and 85% right in sign). RPBE met it. Trends between faces are barely tested. No measured case had a halogen, a precursor or a large ligand, or was on Mo or a silicide.", "Against 9 binding energies of H, O and small molecules on Ru, Rh and Ir, derived from measurements, the mean absolute error was 0.33 eV (29% of the mean size) in rev-vdW-DF2, 0.49 (43%) in r²SCAN+rVV10, 0.33 (29%) in optB88-vdW and 0.29 (25%) in RPBE. In rev-vdW-DF2, all of them were too strong. RPBE's error is mostly that of NH₃ and two alkanes, which it binds too weakly or not at all. In rev-vdW-DF2, 7 differences between them of over 0.2 eV (0.61 on average) were 25% off, and 100% had the right sign. So rev-vdW-DF2 missed our pass mark (0.2 eV and 25%, with differences under 50% off and 85% right in sign). Trends between faces are barely tested. No measured case had a halogen, a precursor or a large ligand, or was on Mo or a compound."], "this_network": {"fragments": 65, "steps": {"with a saddle": 99, "with no saddle on their lowest proposed path": 1, "with an estimated top": 2}, "layers": 15}, "how_steps_are_given": "Each functional's list is the reaction energy and the barrier (electronic, in eV), and log10 of the rate constant per second at 200, 300 and 400 °C. All are for the bare face, and count from reactants that lie apart, so crowding changes them. A rate is the constant times each reactant's coverage, and a landing's is for one site at its dose's pressure. The bonds and the prefactor are rev-vdW-DF2's, and the prefactor goes with the electronic barrier at 300 °C. The lists of fastest steps rank only scissions, chosen transfers and desorption, and not additions or most other reverse steps, which may be faster.", "cycle": {"simulation": "rev-vdW-DF2's at 75 °C", "outcome": "unlimited growth, off the film's composition, with solid C favoured", "its last cycle's balance for each Ni atom, to two figures, without traces but with side reactions, which an endless supply of gas can make huge": "Ni(Me-amd)2(g) + Al(CH3)3(g) + 0.28 H2(g) → 0.19 Ni5Al3(s) + 0.031 NiAl(s) + 0.4 Al(Me-amd)(CH3)2(g) + 0.2 CH3NC(CH3)NCH2(g) + 1.4 CH3CHNCH3(g) + 1.4 HCN(g) + 2.2 CH4(g)", "doubt": "For its gases to leave at 75 °C, the model's crowding has to weaken their binding: CH3CHNCH3's by at least 1.1 eV, HCN's by at least 1.2 eV and Al(Me-amd)(CH3)2's by at least 1.5 eV. On a real face they may stay, or react in another way.", "route": "One closed route along that cycle's net flows, for one unit of Ni5Al3. Others run beside it, so its net reaction needn't be the balance. On balance this route takes up no H2.", "net": {"reaction": "5 Ni(Me-amd)2(g) + 7/2 Al(CH3)3(g) → Ni5Al3(s) + 1/2 Al(Me-amd)(CH3)2(g) + 19/2 CH3CHNCH3(g) + 19/2 HCN(g) + 19/2 CH4(g)", "electronic energy, and free energy at 200, 300 and 400 °C with each gas at 1 bar, in eV": {"rev-vdW-DF2": [1.86, -13.0, -15.79, -18.54], "r²SCAN+rVV10": [3.3, -11.56, -14.35, -17.1], "optB88-vdW": [1.95, -12.91, -15.7, -18.45], "RPBE": [-2.81, -17.67, -20.46, -23.21]}, "agreement": "The functionals agree on the sign at 300 °C, where they differ by up to 6.11 eV, or 37% of its mean size.", "by_other_methods": {"about": "Enthalpy at 298 K, partly from measurement. The gases and the solid's free atoms are in each method, in Gaussians, with rev-vdW-DF2's vibrations. The atoms condense by their elements' measured enthalpies of sublimation (CRC Handbook, 2000), and a compound forms from its elements in rev-vdW-DF2. It has no spin–orbit coupling, whose lowering of a heavy atom would put deposition further downhill. No rate or simulation uses it. Against the tabulated enthalpies of 12 reductions of gaseous halides and oxides by H₂, the mean absolute error was 0.46 eV (20% of the mean size) in ωB97M-V, 0.55 (23%) in ωB97M(2) and 0.35 (15%) in CCSD(T). So ωB97M-V missed our pass mark (0.5 eV and 15%). On the 26 reactions by which the slabs' methods were checked, the mean absolute error was 0.72 eV (21% of the mean size) in ωB97M-V, 0.85 (25%) in ωB97M(2) and 0.32 (9.4%) in CCSD(T). On the 3 that burn ligands, the mean absolute error was 1.68 eV (2.7% of the mean size) in ωB97M-V, 1.68 (2.7%) in ωB97M(2) and 0.32 (2.1%) in CCSD(T) (on the 1 that gave a value). No scored case had Rh or Ir. The double hybrid ωB97M(2) can break down on Ni and Co complexes: it gives 4.0 eV for Ni(CO)4 → Ni + 4 CO, over twice CCSD(T)'s 1.9. No scored case had Co.", "enthalpy_at_25_°C_eV": {"CCSD(T)": -0.63, "ωB97M-V": -1.86, "ωB97M(2)": 1.79}}}, "doses": [{"dose": "Ni(Me-amd)2", "sum": "5 Ni(Me-amd)2(g) + 19/2 CH3* → 1/4 Ni(CH3NC(CH3)NCH2)(Me-amd)* + 19/4 Ni* + 19/2 CH3CHNCH3(g) + 19/2 HCN(g) + 19/2 CH4(g) + 1/4 H*", "steps": [{"step": "Ni(Me-amd)2(g) → Ni(Me-amd)2*", "times": "5", "rev-vdW-DF2": [0.0, 3.7, 3.7, 3.7], "r²SCAN+rVV10": [-6.67, 0.0, 3.7, 3.7, 3.7], "optB88-vdW": [-6.45, 0.0, 3.7, 3.7, 3.7], "RPBE": [-3.64, 0.0, 3.7, 3.7, 3.7]}, {"step": "Ni(Me-amd)2* → Ni(CH3NC(CH3)NCH2)(Me-amd)* + H*", "times": "1/4", "rev-vdW-DF2": [4.2, 5.6, 6.7], "r²SCAN+rVV10": [1.0, 3.6, 5.1, 6.2], "optB88-vdW": [-0.7, 0.92, 4.5, 5.9, 6.9], "RPBE": [-0.67, 1.15, 2.1, 3.9, 5.2], "bonds_at_the_saddle": "C–H 1.63 Å", "log10_prefactor": 14.0}, {"step": "Ni(Me-amd)2* → Ni(Me-amd)* + Me-amd*", "times": "19/4", "rev-vdW-DF2": [10.8, 11.1, 11.4], "r²SCAN+rVV10": [-0.75, 0.27, 10.3, 10.7, 11.0], "optB88-vdW": [-1.07, 0.2, 11.0, 11.3, 11.5], "RPBE": [-0.96, 0.33, 9.7, 10.2, 10.5], "bonds_at_the_saddle": "Ni–C 2.43 Å", "log10_prefactor": 13.1}, {"step": "Ni(Me-amd)* → Ni* + Me-amd*", "times": "19/4", "rev-vdW-DF2": [7.6, 8.6, 9.3], "r²SCAN+rVV10": [-0.07, 7.3, 8.4, 9.1], "optB88-vdW": [-0.31, 0.6, 7.2, 8.3, 9.0], "RPBE": [-0.36, 0.5, 8.2, 9.1, 9.8], "bonds_at_the_saddle": "Ni–C 2.56 Å", "log10_prefactor": 13.6}, {"step": "Me-amd* → CH3CNCH3* + CH3N*", "times": "19/2", "rev-vdW-DF2": [-0.27, 0.28, 10.9, 11.4, 11.7], "r²SCAN+rVV10": [-0.2, 0.25, 11.2, 11.6, 11.9], "optB88-vdW": [-0.37, 0.26, 11.1, 11.5, 11.8], "RPBE": [-0.44, 0.2, 11.7, 12.1, 12.3], "bonds_at_the_saddle": "N–C 1.98 Å", "log10_prefactor": 13.8}, {"step": "CH3N* → CH2N* + H*", "times": "19/2", "rev-vdW-DF2": [-0.05, 0.36, 10.2, 10.7, 11.0], "r²SCAN+rVV10": [-0.11, 0.28, 11.1, 11.4, 11.6], "optB88-vdW": [-0.06, 0.41, 9.7, 10.2, 10.6], "RPBE": [0.09, 0.45, 9.3, 9.9, 10.3], "bonds_at_the_saddle": "C–H 1.63 Å", "log10_prefactor": 13.8}, {"step": "CH2N* → HCN* + H*", "times": "19/2", "rev-vdW-DF2": [0.68, 7.3, 8.3, 9.1], "r²SCAN+rVV10": [0.67, 7.4, 8.4, 9.1], "optB88-vdW": [-0.27, 0.67, 7.4, 8.4, 9.2], "RPBE": [-0.11, 0.72, 6.9, 8.0, 8.8], "bonds_at_the_saddle": "C–H 1.96 Å", "log10_prefactor": 14.3}, {"step": "CH3CNCH3* + H* → CH3CHNCH3*", "times": "19/2", "rev-vdW-DF2": [0.19, 0.71, 5.8, 7.2, 8.1], "r²SCAN+rVV10": [0.14, 0.7, 5.9, 7.2, 8.2], "optB88-vdW": [0.25, 0.78, 5.1, 6.5, 7.6], "RPBE": [0.17, 0.61, 6.9, 8.0, 8.8], "bonds_at_the_saddle": "C–H 1.49 Å", "log10_prefactor": 13.4}, {"step": "CH3CHNCH3* → CH3CHNCH3(g)", "times": "19/2", "rev-vdW-DF2": [2.46, 2.46, -7.3, -2.9, 0.2], "r²SCAN+rVV10": [2.66, 2.66, -9.4, -4.6, -1.3], "optB88-vdW": [2.55, 2.55, -8.3, -3.7, -0.5], "RPBE": [1.4, 1.4, 3.9, 6.4, 8.1], "log10_prefactor": 18.7}, {"step": "HCN* → HCN(g)", "times": "19/2", "rev-vdW-DF2": [2.45, 2.45, -8.5, -4.0, -0.9], "r²SCAN+rVV10": [2.57, 2.57, -9.7, -5.0, -1.7], "optB88-vdW": [2.52, 2.52, -9.2, -4.6, -1.4], "RPBE": [1.72, 1.72, -0.7, 2.5, 4.6], "log10_prefactor": 17.5}, {"step": "CH3* + H* → CH4*", "times": "19/2", "rev-vdW-DF2": [1.57, -4.2, -1.4, 0.6], "r²SCAN+rVV10": [0.74, 1.69, -5.4, -2.4, -0.2], "optB88-vdW": [0.73, 1.69, -5.5, -2.4, -0.2], "RPBE": [0.4, 1.58, -4.4, -1.5, 0.6], "bonds_at_the_saddle": "C–H 1.44 Å", "log10_prefactor": 12.4}, {"step": "CH4* → CH4(g)", "times": "19/2", "rev-vdW-DF2": [0.1, 0.1, 11.6, 11.6, 11.5], "r²SCAN+rVV10": [0.11, 0.11, 11.5, 11.5, 11.5], "optB88-vdW": [0.13, 0.13, 11.2, 11.3, 11.3], "RPBE": [-0.04, 0.0, 13.0, 12.8, 12.6], "log10_prefactor": 12.5}]}, {"dose": "Al(CH3)3", "sum": "1/4 Ni(CH3NC(CH3)NCH2)(Me-amd)* + 7/2 Al(CH3)3(g) + 19/4 Ni* + 1/4 H* → Ni5Al3(s) + 1/2 Al(Me-amd)(CH3)2(g) + 19/2 CH3*", "steps": [{"step": "Ni(CH3NC(CH3)NCH2)(Me-amd)* → Ni(Me-amd)* + CH3NC(CH3)NCH2*", "times": "1/4", "rev-vdW-DF2": [2.7, 4.3, 5.5], "r²SCAN+rVV10": [-0.49, 1.02, 1.8, 3.6, 4.9], "optB88-vdW": [-0.58, 2.6, 4.2, 5.4], "RPBE": [-0.68, 1.21, -0.2, 1.9, 3.5], "bonds_at_the_saddle": "Ni–C 2.50 Å", "log10_prefactor": 12.6}, {"step": "Ni(Me-amd)* → Ni(CH3NC(CH3)NCH2)* + H*", "times": "1/4", "rev-vdW-DF2": [-0.15, 7.9, 8.8, 9.5], "r²SCAN+rVV10": [-0.19, 0.5, 9.0, 9.7, 10.2], "optB88-vdW": [-0.19, 0.67, 7.2, 8.2, 8.9], "RPBE": [-0.29, 7.2, 8.2, 9.0], "bonds_at_the_saddle": "C–H 1.61 Å", "log10_prefactor": 14.0}, {"step": "Ni(CH3NC(CH3)NCH2)* → Ni* + CH3NC(CH3)NCH2*", "times": "1/4", "rev-vdW-DF2": [-0.29, 0.83, 4.5, 5.9, 6.9], "r²SCAN+rVV10": [-0.19, 0.96, 3.1, 4.7, 5.9], "optB88-vdW": [-0.33, 0.82, 4.6, 6.0, 7.0], "RPBE": [-0.46, 0.96, 3.0, 4.7, 5.9], "bonds_at_the_saddle": "Ni–C 2.70 Å", "log10_prefactor": 13.2}, {"step": "CH3NC(CH3)NCH2* + H* → Me-amd*", "times": "1/2", "rev-vdW-DF2": [0.91, 2.9, 4.5, 5.6], "r²SCAN+rVV10": [0.31, 0.98, 2.1, 3.8, 5.1], "optB88-vdW": [0.21, 2.4, 4.1, 5.3], "RPBE": [0.39, 1.14, 0.4, 2.5, 3.9], "bonds_at_the_saddle": "C–H 1.66 Å", "log10_prefactor": 12.5}, {"step": "Al(CH3)3(g) → Al(CH3)3*", "times": "7/2", "rev-vdW-DF2": [-1.49, 0.0, 5.0, 4.9, 4.9], "r²SCAN+rVV10": [-1.74, 0.0, 5.0, 4.9, 4.9], "optB88-vdW": [-1.47, 0.0, 5.0, 4.9, 4.9], "RPBE": [-0.5, 0.0, 3.9, 3.2, 2.8]}, {"step": "Al(CH3)3* → Al(CH3)2* + CH3*, with no saddle by assumption", "times": "7/2", "note": "Many starts of Al(CH3)3* fell apart as they relaxed on the learned potential PET-MAD, so the simulation lets it split and rejoin with no saddle, beside any path that has one. DFT didn't test that.", "reaction_energy_eV": {"rev-vdW-DF2": -0.74, "r²SCAN+rVV10": -0.69, "optB88-vdW": -0.77, "RPBE": -0.96}}, {"step": "Al(CH3)2* + Me-amd* → Al(Me-amd)(CH3)2*", "times": "1/2", "rev-vdW-DF2": [-0.09, 0.64, 5.5, 6.8, 7.7], "r²SCAN+rVV10": [-0.18, 0.7, 4.9, 6.3, 7.3], "optB88-vdW": [-0.1, 0.6, 5.9, 7.2, 8.0], "RPBE": [0.26, 6.3, 7.4, 8.3], "bonds_at_the_saddle": "Al–N 2.75 Å", "log10_prefactor": 12.4}, {"step": "Al(Me-amd)(CH3)2* → Al(Me-amd)(CH3)2(g)", "times": "1/2", "rev-vdW-DF2": [3.07, 3.07, -10.3, -4.7, -0.7], "r²SCAN+rVV10": [3.34, 3.34, -13.2, -7.0, -2.8], "optB88-vdW": [3.16, 3.16, -11.3, -5.5, -1.5], "RPBE": [1.04, 1.04, 11.3, 13.1, 13.1], "log10_prefactor": 22.3}, {"step": "Al(CH3)2* → Al(CH3)* + CH3*", "times": "3", "rev-vdW-DF2": [-0.82, 0.06, 11.9, 12.0, 12.1], "r²SCAN+rVV10": [-0.79, 0.16, 10.8, 11.1, 11.3], "optB88-vdW": [-0.89, 0.01, 12.4, 12.4, 12.4], "RPBE": [-0.97, 0.07, 11.7, 11.9, 12.0], "bonds_at_the_saddle": "Al–C 2.98 Å", "log10_prefactor": 12.5}, {"step": "Al(CH3)* → Al* + CH3*", "times": "3", "note": "Its top isn't a converged saddle, but is held where a learned potential's was.", "rev-vdW-DF2": [0.78, 3.4, 4.8, 5.8], "r²SCAN+rVV10": [-0.27, 0.82, 3.0, 4.5, 5.5], "optB88-vdW": [-0.23, 0.81, 3.1, 4.6, 5.6], "RPBE": [0.01, 1.11, 0.0, 2.0, 3.4], "log10_prefactor": 11.7}, {"step": "Ni* → Ni(s)", "times": "5", "reaction_energy_eV": {"rev-vdW-DF2": 0.21, "r²SCAN+rVV10": -0.05, "optB88-vdW": 0.28, "RPBE": 0.38}}, {"step": "1/3 Ni(s) + Al* → 1/3 NiAl3(s)", "times": "15", "reaction_energy_eV": {"rev-vdW-DF2": -0.03, "r²SCAN+rVV10": -0.04, "optB88-vdW": 0.03, "RPBE": -0.04}}, {"step": "5/12 NiAl3(s) → 1/12 Ni5Al3(s) + Al*", "times": "12", "reaction_energy_eV": {"rev-vdW-DF2": -0.21, "r²SCAN+rVV10": -0.19, "optB88-vdW": -0.27, "RPBE": -0.19}}]}]}, "competing_reactions": {"fastest_steps_of_each_reactant_and_ligand": {"Ni(Me-amd)2*": [{"step": "Ni(Me-amd)2* → Ni(Me-amd)* + Me-amd*", "values": "as above"}, {"step": "Ni(Me-amd)2* → Ni(CH3NC(CH3)NCH2)(Me-amd)* + H*", "values": "as above"}, {"step": "Ni(Me-amd)2* + H* → Ni(Me-amd)* + HMe-amd*", "rev-vdW-DF2": [-3.8, -0.9, 1.2], "r²SCAN+rVV10": [-0.56, 1.57, -4.0, -1.1, 1.0], "optB88-vdW": [-0.65, 1.66, -5.0, -1.8, 0.4], "RPBE": [-0.7, 1.58, -4.1, -1.1, 0.9], "bonds_at_the_saddle": "Ni–N 2.03 Å, N–H 1.45 Å", "log10_prefactor": 12.8}, {"step": "Ni(Me-amd)2* → Ni(Me-amd)2(g)", "rev-vdW-DF2": [-43.5, -31.8, -23.6], "r²SCAN+rVV10": [6.67, 6.67, -47.2, -34.9, -26.3], "optB88-vdW": [6.45, 6.45, -44.8, -32.9, -24.6], "RPBE": [3.64, 3.64, -15.0, -8.3, -3.6], "log10_prefactor": 23.8}], "Al(CH3)3*": [{"step": "Al(CH3)3* → Al(CH3)2* + CH3*", "rev-vdW-DF2": [-0.74, 0.01, 12.4, 12.4, 12.4], "r²SCAN+rVV10": [-0.69, 0.13, 11.2, 11.4, 11.6], "optB88-vdW": [-0.77, 0.0, 12.7, 12.6, 12.6], "RPBE": [-0.96, 0.0, 13.0, 12.9, 12.9], "bonds_at_the_saddle": "Al–C 3.02 Å", "log10_prefactor": 12.5}, {"step": "Al(CH3)3* → Al(CH3)3(g)", "rev-vdW-DF2": [1.49, 1.49, 3.5, 6.1, 7.9], "r²SCAN+rVV10": [1.74, 1.74, 0.9, 3.9, 6.0], "optB88-vdW": [1.47, 1.47, 3.7, 6.2, 8.0], "RPBE": [0.5, 0.5, 13.0, 13.1, 13.1], "log10_prefactor": 19.2}], "H2*": [{"step": "H2* → H2(g)", "rev-vdW-DF2": [0.04, 0.04, 11.3, 11.2, 11.1], "r²SCAN+rVV10": [0.03, 0.03, 11.4, 11.3, 11.2], "optB88-vdW": [0.05, 0.05, 11.2, 11.1, 11.0], "RPBE": [0.0, 0.0, 11.7, 11.5, 11.4], "log10_prefactor": 11.5}, {"step": "H2* → 2 H*", "rev-vdW-DF2": [-1.0, 0.2, 8.2, 8.5, 8.6], "r²SCAN+rVV10": [-1.13, 7.9, 8.3, 8.5], "optB88-vdW": [-1.07, 8.0, 8.3, 8.5], "RPBE": [-0.84, 0.32, 6.9, 7.4, 7.7], "bonds_at_the_saddle": "H–H 0.83 Å", "log10_prefactor": 10.2}], "Me-amd*": [{"step": "Me-amd* → CH3CNCH3* + CH3N*", "values": "as above"}, {"step": "Me-amd* → CH3NC(CH3)NCH2* + H*", "rev-vdW-DF2": [0.69, 6.8, 7.8, 8.6], "r²SCAN+rVV10": [-0.31, 0.67, 6.9, 7.9, 8.7], "optB88-vdW": [-0.21, 0.74, 6.3, 7.4, 8.2], "RPBE": [-0.39, 0.75, 6.1, 7.3, 8.1], "log10_prefactor": 13.9}], "CH3*": [{"step": "CH3* → CH2* + H*", "rev-vdW-DF2": [-0.2, 1.3, -0.3, 1.8, 3.4], "r²SCAN+rVV10": [-0.18, 1.35, -0.9, 1.4, 2.9], "optB88-vdW": [-0.26, 1.34, -0.7, 1.5, 3.0], "RPBE": [-0.08, 1.41, -1.5, 0.8, 2.5], "bonds_at_the_saddle": "C–H 1.59 Å", "log10_prefactor": 13.2}, {"step": "CH3* → CH3(g)", "rev-vdW-DF2": [2.71, 2.71, -12.1, -7.3, -4.0], "r²SCAN+rVV10": [2.61, 2.61, -11.1, -6.5, -3.3], "optB88-vdW": [2.72, 2.72, -12.2, -7.4, -4.1], "RPBE": [2.31, 2.31, -7.9, -3.9, -1.0], "log10_prefactor": 16.5}]}, "the_precursor_alone": {"about": "One dose and purge of the precursor on the clean face at 400 °C, in rev-vdW-DF2's simulation.", "gases_given_off_less_taken_up_per_nm2": {"HCN(g)": 1100, "CH3CHNCH3(g)": 1100, "H2(g)": 910, "Ni(Me-amd)2(g)": -900, "CH3NC(CH3)NCH2(g)": 670, "CH3(g)": 0.16, "CH4(g)": 0.075}, "left_on_each_nm2": {"CHCN*": 3.6, "Al(Me-amd)*": 0.42, "N*": 0.056}, "doubt": "For its gases to leave at 400 °C, the model's crowding has to weaken their binding: CH3NC(CH3)NCH2's by at least 1.4 eV. On a real face they may stay, or react in another way.", "one_of_its_routes": "Ni(Me-amd)2(g) → Ni(s) + CH3NC(CH3)NCH2(g) + CH3CHNCH3(g) + HCN(g) + H2(g)", "steps": [{"step": "Ni(Me-amd)2(g) → Ni(Me-amd)2*", "values": "as above"}, {"step": "Ni(Me-amd)2* → Ni(Me-amd)* + Me-amd*", "values": "as above"}, {"step": "Ni(Me-amd)* → Ni(CH3NC(CH3)NCH2)* + H*", "values": "as above"}, {"step": "Ni(CH3NC(CH3)NCH2)* → Ni* + CH3NC(CH3)NCH2*", "values": "as above"}, {"step": "Me-amd* → CH3CNCH3* + CH3N*", "values": "as above"}, {"step": "CH3NC(CH3)NCH2* → CH3NC(CH3)NCH2(g)", "rev-vdW-DF2": [4.25, 4.25, -24.7, -17.0, -11.6], "r²SCAN+rVV10": [4.57, 4.57, -28.1, -19.8, -14.0], "optB88-vdW": [4.35, 4.35, -25.7, -17.8, -12.3], "RPBE": [3.0, 3.0, -11.4, -6.0, -2.2], "log10_prefactor": 20.4}, {"step": "CH3N* → CH2N* + H*", "values": "as above"}, {"step": "CH2N* → HCN* + H*", "values": "as above"}, {"step": "CH3CNCH3* + H* → CH3CHNCH3*", "values": "as above"}, {"step": "CH3CHNCH3* → CH3CHNCH3(g)", "values": "as above"}, {"step": "HCN* → HCN(g)", "values": "as above"}, {"step": "2 H* → H2*", "rev-vdW-DF2": [1.0, 1.2, 0.7, 2.9, 4.5], "r²SCAN+rVV10": [1.13, 1.35, -0.9, 1.6, 3.4], "optB88-vdW": [1.07, 1.28, -0.2, 2.2, 3.9], "RPBE": [0.84, 1.16, 1.1, 3.3, 4.8], "bonds_at_the_saddle": "H–H 0.83 Å", "log10_prefactor": 13.5}, {"step": "H2* → H2(g)", "values": "as above"}, {"step": "Ni* → Ni(s)", "values": "as above"}]}, "by_thermodynamics": {"about": "Each reactant's most favourable overall reaction by itself or with the film, whatever its rate, among the calculated solids and this network's gases, by rev-vdW-DF2's free energy at 300 °C.", "Ni(Me-amd)2": {"reaction": "23/2 NiAl(s) + Ni(Me-amd)2(g) → 5/2 Ni5Al3(s) + 4 AlN(s) + 7/2 C(s) + 9/2 CH4(g)", "electronic energy, and free energy at 200, 300 and 400 °C with each gas at 1 bar, in eV": {"rev-vdW-DF2": [-12.3, -13.9, -14.15, -14.4], "r²SCAN+rVV10": [-12.71, -14.31, -14.57, -14.81], "optB88-vdW": [-13.36, -14.96, -15.22, -15.46], "RPBE": [-10.34, -11.93, -12.19, -12.44]}, "agreement": "The functionals agree on the sign at 300 °C, where they differ by up to 3.03 eV, or 22% of its mean size."}, "Al(CH3)3": {"reaction": "2 NiAl(s) + Al(CH3)3(g) → Ni2Al3(s) + 3/4 C(s) + 9/4 CH4(g)", "electronic energy, and free energy at 200, 300 and 400 °C with each gas at 1 bar, in eV": {"rev-vdW-DF2": [-1.76, -2.04, -2.1, -2.16], "r²SCAN+rVV10": [-1.78, -2.06, -2.12, -2.18], "optB88-vdW": [-1.71, -1.98, -2.04, -2.1], "RPBE": [-1.58, -1.86, -1.92, -1.98]}, "agreement": "The functionals agree on the sign at 300 °C, where they differ by up to 0.20 eV, or 10% of its mean size."}, "H2": "none"}, "decomposition_in_the_gas": {"method": "Single points in Gaussian bases in our DFT code, on PBE0-D3(BJ) structures, for the single steps that a search with the learned potential OrbMol-v2 found likeliest. Saddles have transition-state theory's rates, and bonds that break without one a ceiling, from rejoining at every collision. The rates are for 10 Pa of the vapour in 100 Pa of N2, and are forward ones alone, so less is lost where the products rejoin. Surfaces, chains and routes of several steps aren't counted, and can be far faster. Against 5 measured rates of silanes' and aluminium alkyls' eliminations at high pressure, the rates were off by a mean factor of 18.1 in ωB97M-V, 19.8 in PBE0-D3(BJ) and 86.0 in r²SCAN-D4. As free-energy barriers, in ωB97M-V, 8 differences between them of over 0.2 eV (0.68 on average) were 29% off, and 100% had the right sign. So ωB97M-V missed our pass mark (tenfold, with differences under 50% off and 85% right in sign). No transition metal's rate was checked, nor the slowing at low pressure. These rates aren't in the simulation.", "Ni(Me-amd)2": {"fastest_at_400_°C": "Ni(Me-amd)2 → NiH(Me-amd) + CH3NC(CH3)NCH2", "doubts": ["Some of these results are doubtful; see the notes after them."], "log10 of a ceiling on the calculated channels' forward rate per second at 200, 300 and 400 °C": {"ωB97M-V": [-7.4, -2.3, 1.3], "PBE0-D3(BJ)": [-8.8, -3.4, 0.4], "r²SCAN-D4": [-7.5, -3.5, -0.3], "ωB97M(2)": [-10.5, -4.7, -1.8], "CCSD(T)": [-9.3, -5.1, -1.8]}, "notes_on_the_results": {"doubts": ["The fastest channel, Ni(Me-amd)2 → NiH(Me-amd) + CH3NC(CH3)NCH2, needs a change of spin, so its real rate may be lower by many powers of ten.", "ωB97M-V's energy of Ni(Me-amd)2 → NiH(Me-amd) + CH3NC(CH3)NCH2 is 43 kJ/mol below CCSD(T)'s 326 (both electronic), so the main value is unsure.", "The energy of Ni(Me-amd)2 → NiH(Me-amd) + CH3NC(CH3)NCH2 by ωB97M(2) lies 43 kJ/mol outside the other functionals' 283 to 305 (all electronic). Either side may be wrong."]}}, "Al(CH3)3": {"fastest_at_400_°C": "Al(CH3)3 → Al(CH3)2 + CH3", "log10 of a ceiling on the calculated channels' forward rate per second at 200, 300 and 400 °C": {"ωB97M-V": [-21.6, -14.8, -9.9], "PBE0-D3(BJ)": [-18.9, -12.6, -8.1], "r²SCAN-D4": [-17.6, -11.4, -7.1], "ωB97M(2)": [-21.1, -14.3, -9.6], "CCSD(T)": [-20.3, -13.7, -9.0]}}, "H2": {"fastest_at_400_°C": "H2 → 2 H", "log10 of a ceiling on the calculated channels' forward rate per second at 200, 300 and 400 °C": {"ωB97M-V": [-39.8, -31.6, -25.8], "PBE0-D3(BJ)": [-38.0, -30.1, -24.5], "r²SCAN-D4": [-39.4, -31.3, -25.6], "ωB97M(2)": [-39.8, -31.6, -25.8], "CCSD(T)": [-40.2, -31.9, -26.1]}}}}, "simulated_growth": {"about": "Simulated every 25 °C. Growth is the metal's atoms a nm² in the last cycle, and counts from 0.15. It's unlimited, as in chemical vapour deposition, if it's over 30 or if a dose of the precursor by itself still deposits over a quarter as much after 200 to 1,900 s of it, on the shared steps, which lack any traps or routes that this cycle's add. That deposit may then still be changing, by tenfold or more. What one reactant deposits otherwise is named at about that share, and etching is a net loss of the metal. Such rates assume an endless supply of gas. Self-limited growth needn't be saturated, since the cycle may clear the residues that stop a reactant by itself. A window is where growth is self-limited, the metal's share of the deposit is within 9 at.% of the film's, the precursor doesn't go on depositing with its residues, and no foreign solid is named. One is named only if it's favoured at the end of every dose (in unlimited growth, of the precursor's), among the elements and the incomplete set of compounds, nearly all binary, that were calculated. The face also has to hold over one atom a nm² of each of its foreign elements, even if only in whole ligands, so a solid may be favoured within a window too. Of several, the one that gains most for each of its atoms is named, though another may be more stable. Where the cycles swing, and no solid passes that test in all of them, one that passes it in over half of them is named. Wherever growth passed those tests as self-limited, up to five cycles were also run with the precursor's dose 100 times as long, and likewise with that of any co-reactant with Al or Zn. The precursor's part of a deposit is its metal, and that co-reactant's is all the rest. Unless that part was then under 4.5 atoms a nm², or under 7.5 times the usual growth, whole runs followed with the dose 10 and 100 times as long, and one that swings gives its mean. A rise from one length to the next is steep if each usual dose's length adds over 0.15 atoms a nm², and over a quarter of the usual growth. Growth doesn't count as self-limited where that part passes 45 atoms a nm² (80 for the precursor on a metal, with a co-reactant of Si or B, or with one of Al or Zn where the precursor alone deposits under 0.15) with or after a steep rise, even if it then levels off. Where the hundredfold dose gave under 45, but over 13.5 and over 22.5 times the usual growth, a dose 1,000 times as long was run too, which counts only if its own rise is steep. All those runs start from the clean face, which a longer dose can poison sooner, so a rise can be missed. The amounts are given up to 400 °C, and not for the further runs. All four functionals put every checked deposition from a halide, a carbonyl or RuO4 too far uphill, by about half of its enthalpy's mean size, so a lack of growth, or etching, may be false even where they agree.", "doubt": "Any metal from the precursor by itself grows at this compound face's rates, though it would soon cover the face, so such growth may be false. As the precursor lands, a ligand already lets go of much of its hold on the metal, so its binding includes that, and its first barriers aren't those of the whole molecule. Whether a search finds such a form is partly chance, and can make similar precursors' binding differ by over 2 eV. The precursor's carbon has no sink in the model's main runs, so any that stays shuts the face, and limits the growth by assumption. A lack of deposition by the precursor alone, or a window's upper end, is therefore no sign that it's stable. In the other limit, if its carbon can also become graphite with no barrier, which may be too easy, the precursor alone first goes on depositing at 50 °C in rev-vdW-DF2. Only bare C atoms and chains become graphite, so any other fragments can jam the face, and delay that by over 100 K. Growth counts as self-limited at 275 to 300 °C in r²SCAN+rVV10, though it's unlimited at a lower temperature. Only thresholds tell the two apart, so it may still rise in step with the dose. In rev-vdW-DF2 at 375 °C a dose converts or removes nearly all of the main solid in the one layer within reach, so with a deeper reach it might go on.", "rev-vdW-DF2": {"outcomes": {"50 °C": "no growth of NiAl, with solid C favoured", "75 °C": "unlimited growth, off the film's composition, with solid C favoured", "100 to 175 °C": "no growth of NiAl, with solid C favoured", "200 to 350 °C": "unlimited growth, off the film's composition, with solid C favoured", "375 °C": "unlimited growth, off the film's composition, with solid C favoured; a dose converts or removes nearly all of the main solid within reach, so the amounts may depend on that assumed depth", "400 to 425 °C": "growth, off the film's composition, with solid C favoured; the co-reactant by itself, from the clean face, goes on depositing its own metal", "450 °C": "growth, off the film's composition, with solid C favoured; a dose converts or removes nearly all of the main solid within reach, so the amounts may depend on that assumed depth; the co-reactant by itself, from the clean face, goes on depositing its own metal; the precursor by itself deposits more if its residues can form Ni3C (which is unstable to its elements at 300 °C, and so stands for an impure film)", "475 °C": "the cycles deposit an excess of the co-reactant's metal, off the film's composition, with solid C favoured; a dose converts or removes nearly all of the main solid within reach, so the amounts may depend on that assumed depth; the co-reactant by itself, from the clean face, goes on depositing its own metal; the precursor by itself deposits more if its residues can form Ni3C (which is unstable to its elements at 300 °C, and so stands for an impure film)", "500 °C": "unlimited growth, off the film's composition, with solid C favoured; a dose converts or removes nearly all of the main solid within reach, so the amounts may depend on that assumed depth; the co-reactant by itself, from the clean face, goes on depositing its own metal", "525 to 650 °C": "unlimited growth, off the film's composition, with solid C favoured; the co-reactant by itself, from the clean face, goes on depositing its own metal"}, "°C": [100, 200, 250, 300, 400], "Ni in a cycle": [0.016, 0, 260, 1.6], "Al in a cycle": [0.0084, 0.011, 2.5, 8.4, 22, 4.8], "Ni from the precursor alone, with no sink for its carbon": [0, 0, 0.32], "the same if its residues can form solids": [0.022, 0.021, 0.19], "Ni from the precursor alone, if its residues can form solids, and its carbon graphite, with no barrier": [0.022, 0.021, 0.19], "atoms from Al(CH3)3 alone, in one dose after a long exposure of the clean face": [0, 0, 0, 0.019, 0.01, 3.6], "still_changing_in_the_last_cycle": "50, 100, 175, 250 to 275, 425 and 625 to 650 °C", "earlier_cycles_that_did_grow_where_the_last_doesn't,_if_ten_or_more": {"50 °C": 23, "100 °C": 42}, "where_the_layer_swings_from_cycle_to_cycle_so_that_the_last_ones'_mean_is_given": "550 to 600 °C", "at_50_°C_where_the_cycles_give_no_growth": {"most_limiting_step": "CH3* + H* → CH4*, in the dose and purge of Ni(Me-amd)2. Its barrier on the bare face is 1.57 eV. Made ten times faster both ways, it raises the growth a few cycles later from 0.15 to 0.38, the most of 19 tried that pile up no residue. Over the last 20 of 200 more cycles the mean growth is 0.31 with that haste, and 0.14 without."}}, "r²SCAN+rVV10": {"outcomes": {"50 to 75 °C": "no growth of NiAl, with solid C favoured", "100 °C": "unlimited growth, with solid C favoured", "125 °C": "unlimited growth, off the film's composition, with solid C favoured", "150 to 175 °C": "no growth of NiAl, with solid C favoured", "250 °C": "growth, with solid C favoured; the deposit rises steeply with a longer dose of Ni(Me-amd)2, to several layers", "275 °C": "self-limited growth, with solid C favoured; a dose converts or removes nearly all of the main solid within reach, so the amounts may depend on that assumed depth", "325 to 375 °C": "growth, off the film's composition, with solid AlN favoured; the co-reactant by itself, from the clean face, goes on depositing its own metal", "400 to 475 °C": "the cycles deposit an excess of the co-reactant's metal, off the film's composition, with solid AlN favoured; the co-reactant by itself, from the clean face, goes on depositing its own metal", "500 °C": "the cycles deposit an excess of the co-reactant's metal, off the film's composition, with solid AlN favoured; the co-reactant by itself, from the clean face, goes on depositing its own metal; the precursor by itself deposits more if its residues can form Ni3C (which is unstable to its elements at 300 °C, and so stands for an impure film)", "525 to 650 °C": "unlimited growth, off the film's composition, with solid C favoured; the co-reactant by itself, from the clean face, goes on depositing its own metal"}, "°C": [100, 200, 250, 300, 400], "Ni in a cycle": [0.016, 0.53, 0.31], "Al in a cycle": [0.016, 8.6, 64], "Ni from the precursor alone, with no sink for its carbon": [0.024, 0.0054, 0.0076], "the same if its residues can form solids": [0.02, 0.018, 0.0056], "Ni from the precursor alone, if its residues can form solids, and its carbon graphite, with no barrier": [0.02, 0.018, 0.0056], "atoms from Al(CH3)3 alone, in one dose after a long exposure of the clean face": [0, 0, 0, 0.039, 0.73, 6.6], "atoms a nm² in a cycle with longer doses of Ni(Me-amd)2": {"250 °C, where a longer dose's amounts are still changing": {"times as long": [1, 100], "Ni": [57, 9.8], "Al": [57]}, "275 °C": {"times as long": [1, 100], "Ni": [6.4, 6.5], "Al": [7.9, 8.0]}}, "atoms a nm² in a cycle with longer doses of Al(CH3)3": {"300 °C, where a longer dose's amounts are still changing": {"times as long": [1, 100], "Ni": [3.4, 3.5], "Al": [9.1]}}, "earlier_cycles_that_did_grow_where_the_last_doesn't,_if_ten_or_more": {"150 °C": 51, "175 °C": 16}, "C left in broken ligands by its first dose": [8.4], "at_75_°C_where_the_cycles_give_no_growth": {"most_limiting_step": "None was confirmed. Making Al(CH3)* → Al* + CH3* ten times faster both ways raises the growth a few cycles later from 0.019 to 0.049, the most of 5 tried that pile up no residue, but that gain fades. Over the last 20 of 200 more cycles the mean growth is 0.062 with that haste, and 0.072 without. No other step was followed so long."}}, "optB88-vdW": {"°C": [100, 200, 250, 300, 400], "Ni in a cycle": [0, 0.031, 1300, 220, 0.64], "Al in a cycle": [0, 0.035, 2.7, 8.7, 29, 2.5], "Ni from the precursor alone, with no sink for its carbon": [0.014, 0, 0], "the same if its residues can form solids": [0.016, 0.013, 0.023], "Ni from the precursor alone, if its residues can form solids, and its carbon graphite, with no barrier": [220, 0.016, 0.017, 0.37], "atoms from Al(CH3)3 alone, in one dose after a long exposure of the clean face": [0, 0, 0, 0, 0.02, 0.29, 2.7], "still_changing_in_the_last_cycle": "50, 100 to 125, 175 to 200, 375 to 425 and 575 to 625 °C", "earlier_cycles_that_did_grow_where_the_last_doesn't,_if_ten_or_more": {"200 °C": 13, "375 °C": 19}, "C left in broken ligands by its first dose": [6.6], "at_75_°C_where_the_cycles_give_no_growth": {"left_on_each_nm2": {"CH3*": 8.6}, "most_limiting_step": "CH3* + H* → CH4*, in the dose and purge of Ni(Me-amd)2. Its barrier on the bare face is 1.69 eV. Made ten times faster both ways, it raises the growth a few cycles later from 0.079 to 0.27, the most of 18 tried that pile up no residue. Over the last 20 of 200 more cycles the mean growth is 0.26 with that haste, and 0.073 without."}}, "RPBE": {"outcomes": {"50 °C": "no growth of NiAl, with solid C favoured", "75 to 125 °C": "unlimited growth, off the film's composition, with solid C favoured", "150 to 225 °C": "no growth of NiAl, with solid C favoured", "250 to 300 °C": "unlimited growth, off the film's composition, with solid C favoured", "325 to 425 °C": "unlimited growth, off the film's composition", "450 to 550 °C": "unlimited growth, off the film's composition, with solid C favoured", "575 °C": "unlimited growth, off the film's composition, with solid C favoured; a dose converts or removes nearly all of the main solid within reach, so the amounts may depend on that assumed depth; the precursor by itself deposits more if its residues can form Ni3C (which is unstable to its elements at 300 °C, and so stands for an impure film)", "600 to 650 °C": "unlimited growth, off the film's composition, with solid C favoured; a dose converts or removes nearly all of the main solid within reach, so the amounts may depend on that assumed depth; the co-reactant by itself, from the clean face, goes on depositing its own metal; the precursor by itself deposits more if its residues can form Ni3C (which is unstable to its elements at 300 °C, and so stands for an impure film)"}, "°C": [100, 200, 250, 300, 400], "Ni in a cycle": [0.095, 0.022, 4800, 8200, 18000], "Al in a cycle": [0.011, 0.095, 0.024, 4.0, 15, 180], "Ni from the precursor alone, with no sink for its carbon": [3.0, 70, 1100, 54, 890], "Ni from the precursor alone, if its residues can form solids, and its carbon graphite, with no barrier": [3.0, 70, 1100, 16], "atoms from Al(CH3)3 alone, in one dose after a long exposure of the clean face": [0.0064, 0, 0.0058, 0.019, 0.68], "still_changing_in_the_last_cycle": "125 to 200 and 275 to 325 °C", "earlier_cycles_that_did_grow_where_the_last_doesn't,_if_ten_or_more": {"175 °C": 19, "200 °C": 20, "225 °C": 19}, "C left in broken ligands by its first dose": [2.2, 2.1, 2.5, 4.6, 4.4, 3.4], "at_50_°C_where_the_cycles_give_no_growth": {"most_limiting_step": "CH2N* → HCN* + H*, in the dose and purge of Ni(Me-amd)2. Its barrier on the bare face is 0.72 eV. Made ten times faster both ways, it raises the growth a few cycles later from 0.12 to 0.28, the most of 9 tried that pile up no residue. Over the last 20 of 200 more cycles the mean growth is 0.28 with that haste, and 0.12 without."}}}, "one_simulated_cycle": {"about": "Cycle 100 of rev-vdW-DF2's simulation at 75 °C, on each nm². Only the largest amounts are given.", "doses": [{"dose": "Ni(Me-amd)2", "gases_given_off_less_taken_up": {"CH4(g)": 0.43, "HCN(g)": 0.31, "CH3CHNCH3(g)": 0.29, "Ni(Me-amd)2(g)": -0.25, "Al(CH3)3(g)": 0.14, "CH3NC(CH3)NCH2(g)": 0.049}, "left_after_its_purge": {"Ni*": 6.4, "H*": 4.7, "CH2*": 2.1, "Al(Me-amd)(CH3)2*": 1.6, "Al(Me-amd)(CH3)*": 0.3}, "change_in_solids": {"NiAl(s)": -0.25, "Ni5Al3(s)": 0.031}}, {"dose": "Al(CH3)3", "gases_given_off_less_taken_up": {"Al(Me-amd)(CH3)2(g)": 0.095, "HCN(g)": 0.034, "CH4(g)": 0.029}, "left_after_its_purge": {"Ni*": 6.1, "CH2*": 2.1}, "change_in_solids": {"NiAl(s)": 0.26}}, {"dose": "H2", "gases_given_off_less_taken_up": {"H2(g)": -0.52, "CH4(g)": 0.09}, "left_after_its_purge": {"CH3*": 6.9, "Ni*": 6.1, "CH2*": 2.1, "Al(Me-amd)(CH3)*": 0.062}, "change_in_solids": {}}]}, "simulated_window_up_to_400_°C": {"rev-vdW-DF2": "none", "r²SCAN+rVV10": "none", "optB88-vdW": "none", "RPBE": "none", "agreement": "No functional has one.", "rev-vdW-DF2, if every adsorbate crowds every other": "none", "self-limited growth, without the window's other conditions": {"rev-vdW-DF2": "none", "r²SCAN+rVV10": "275 to 300 °C", "optB88-vdW": "none", "RPBE": "none"}}}